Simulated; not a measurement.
{"formula": "SnGeTe2", "space_group": "Pnma", "property": "Seebeck coefficient against doping and temperature", "of": {"carriers": "electrons"}, "method": {"name": "Boltzmann equation at a constant relaxation time, on r²SCAN's bands with spin–orbit coupling and without rVV10", "program": "The DFT code and BoltzTraP2 26.3.1", "known_error": "In our tests on 18 doped crystals with gaps under 1 eV in r²SCAN, it missed 76 measured coefficients by 24 μV/K in the median, and nine in ten by under 100. Our checks add no k-points between the lines that a note describes, so a value can occasionally be off by several times what they show, above all where many bands cross near an edge, as in a supercell."}, "notes": ["The undoped values hang on the gap, and the coefficient above all on the assumption that electrons and holes have the same relaxation time.", "Each mass is that of one parabolic band with as many electrons and the same conductivity or Seebeck coefficient. Those are of the electrons alone, and count the undoped crystal's own among them.", "The values without an axis are for grains of all orientations side by side.", "While one sign of carrier conducts, the coefficient depends on how the relaxation time changes with energy, and not on its length. The second set of values has scattering in proportion to the density of states, which in doped crystals missed measurements by more, nearly always falling short, and sometimes had the wrong sign.", "Doping only moves the Fermi level in the static crystal's bands, which is crude at 10²¹ per cm³. Phonon drag and polarons are left out, and whether the crystal can be so doped or so heated isn't calculated."], "caution": "Some of these results are doubtful; see the notes after them.", "values": {"net_doping_per_cm3": [1e+18, 1e+19, 1e+20, 1e+21], "seebeck_coefficient_microvolt_per_K": {"300 K": [-427, -264, -98, -35], "600 K": [-123, -239, -166, -65], "900 K": [-109, -143, -200, -92]}, "seebeck_coefficient_with_scattering_by_density_of_states_microvolt_per_K": {"300 K": [-401, -224, null, 6], "600 K": [-207, -243, -124, 7], "900 K": [-162, -174, -150, -6]}, "seebeck_coefficient_by_axis_microvolt_per_K": {"a": {"300 K": [-342, -267, -101, -54], "600 K": [108, -90, -165, -108], "900 K": [52, 8, -186, -154]}, "b": {"300 K": [-440, -264, -99, -39], "600 K": [-165, -259, -168, -70], "900 K": [-107, -143, -204, -95]}, "c": {"300 K": [-435, -263, -97, -28], "600 K": [-177, -261, -165, null], "900 K": [-162, -186, -200, null]}}, "conductivity_over_relaxation_time_1e18_per_ohm_m_s": {"300 K": [0.079, 0.74, 7.3, 63], "600 K": [0.72, 1.1, 7.2, 61], "900 K": [2.7, 2.9, 7.5, 57]}, "conductivity_over_relaxation_time_by_axis_1e18_per_ohm_m_s": {"a": {"300 K": [0.024, 0.21, 2.2, 17], "600 K": [0.38, 0.39, 2.1, 20], "900 K": [1.3, 1.3, 2.4, 22]}, "b": {"300 K": [0.08, 0.76, 7.5, 70], "600 K": [0.68, 1.1, 7.5, 67], "900 K": [2.7, 3.0, 7.8, 63]}, "c": {"300 K": [0.13, 1.3, 12, 100], "600 K": [1.1, 1.7, 12, null], "900 K": [4.0, 4.4, 12, null]}}, "undoped_seebeck_coefficient_microvolt_per_K": {"300 K": -122, "600 K": -101, "900 K": -105}, "undoped_seebeck_coefficient_with_scattering_by_density_of_states_microvolt_per_K": {"300 K": -295, "600 K": -196, "900 K": -160}, "undoped_seebeck_coefficient_by_axis_microvolt_per_K": {"a": {"300 K": 308, "600 K": 131, "900 K": 56}, "b": {"300 K": -286, "600 K": -144, "900 K": -102}, "c": {"300 K": -223, "600 K": -158, "900 K": -159}}, "undoped_conductivity_over_relaxation_time_1e18_per_ohm_m_s": {"300 K": 0.024, "600 K": 0.7, "900 K": 2.7}, "undoped_conductivity_over_relaxation_time_by_axis_1e18_per_ohm_m_s": {"a": {"300 K": 0.016, "600 K": 0.38, "900 K": 1.3}, "b": {"300 K": 0.02, "600 K": 0.65, "900 K": 2.7}, "c": {"300 K": 0.036, "600 K": 1.1, "900 K": 4.0}}, "undoped_carriers_of_each_sign_per_cm3": {"300 K": 2e+17, "600 K": 6.3e+18, "900 K": 2.6e+19}, "fermi_level_above_the_conduction_band_bottom_eV": {"300 K": [-0.07, -0.01, 0.1, 0.42], "600 K": [-0.1, -0.06, 0.07, 0.4], "900 K": [-0.09, -0.07, 0.04, 0.37]}, "conductivity_mass_in_electron_masses": {"300 K": [0.38, 0.38, 0.39, 0.44], "600 K": [0.39, 0.39, 0.39, 0.46], "900 K": [0.4, 0.4, 0.41, 0.49]}, "seebeck_mass_in_electron_masses": {"300 K": [0.76, 0.76, 0.76, 1.2], "600 K": [0.76, 0.77, 0.77, 1.1], "900 K": [0.8, 0.8, 0.82, 1.1]}, "highest_power_factor_over_relaxation_time_1e10_W_per_m_K2_s": {"300 K": 7.6, "600 K": 26, "900 K": 49}, "doping_at_that_power_factor_per_cm3": {"300 K": 1e+21, "600 K": 1e+21, "900 K": 1e+21}, "seebeck_coefficient_at_that_power_factor_microvolt_per_K": {"300 K": -35, "600 K": -65, "900 K": -92}, "with_a_coefficient_of_at_least_100_microvolt_per_K": {"highest_power_factor_over_relaxation_time_1e10_W_per_m_K2_s": {"300 K": 7.3, "600 K": null, "900 K": 48}, "doping_at_that_power_factor_per_cm3": {"300 K": 6e+19, "600 K": null, "900 K": 8e+20}, "seebeck_coefficient_at_that_power_factor_microvolt_per_K": {"300 K": -133, "600 K": null, "900 K": -100}}, "gap_of_these_bands_eV": 0.25}, "structure": {"cell": {"a": 6.444, "b": 4.175, "c": 19.996}, "sites": [["Sn", "4c", 0.156, 0.25, 0.057], ["Ge", "4c", 0.3279, 0.25, 0.8365], ["Te", "4c", 0.1172, 0.25, 0.4266], ["Te", "4c", 0.3943, 0.25, 0.6592]], "relaxed_in": "r²SCAN+rVV10", "starting_structure": "a calculated one from the Alexandria database"}, "ground_state": {"method": "r²SCAN+rVV10", "program": "dft", "energy_above_hull_meV_per_atom": 109, "magnetic_order": "none"}, "notes_on_the_results": {"notes": ["The undoped crystal's own electrons and holes change the coefficient by 10 μV/K or more up to 10¹⁸ per cm³ at 300 K, up to 10¹⁹ at 600 K and up to 10²⁰ at 900 K, and the second set's often at heavier doping and lower temperature too. Those values hang on the gap, and on giving electrons and holes the same relaxation time. r²SCAN usually makes a gap too narrow. HSE06 gives these bands a gap of 0.47 eV.", "The bands have a gap of 0.25 eV, against a gap of 0.35 eV without spin–orbit coupling.", "The sums count the calculated bands' states within 1.2 eV of the band edges, with BoltzTraP2's limit on the Fermi function's argument (fd._FD_XMAX) set to 60. For the second set, our script finds the mean squared velocity at each energy in bins of 0.005 meV, on up to eight randomly shifted k-meshes.", "BoltzTraP2 interpolated the bands from 1,756 k-points that symmetry leaves distinct, and misses further points near the edges by about 1 meV. The crystal's lattice planes lie up to 20.0 Å apart, so each k-point near a band edge was put on a line of 16 across the zone, at right angles to those planes. As a check, the sums were repeated with lines of half as many, and with a Fourier series that is smoother from one line to the next, and on a coarser mesh of the interpolated bands, each time with other random shifts. That changes the given tables of Seebeck coefficients and conductivities by 5% or less, with a coefficient's size taken as at least 86 μV/K and at most 500. Any that it changes by over 5%, or doesn't give, is null, as is an axis's coefficient wherever its conductivity is. So is any mass or power factor that rests on one, or itself changes by over 10%, or whose best doping isn't settled.", "The highest power factor is sought among the dopings of 10¹⁷ to 10²¹ per cm³ that give the coefficient the carriers' own sign, and leave the Fermi level within 0.5 eV of the gap. At 300, 600 and 900 K it is still rising at one of those limits. At 300, 600 and 900 K its coefficient is under 100 μV/K in size, so the carriers' own conduction of heat would leave a poor thermoelectric.", "The remaining notes are on the crystal's structure and ground state.", "Another structure of this formula, one from Alexandria in space group R-3m, lies 73 meV per atom below the crystal.", "In r²SCAN+rVV10, a gap as narrow as this crystal's is often half the real one, or less."]}, "run_times": {"this_property": ["r²SCAN single point, 2 runs (16 atoms): 15 s (18 k-points) and 26 s (80 k-points) on 4 vCPUs (AMD EPYC).", "r²SCAN single point with band energies, 5 runs (16 atoms, 48 k-points): from 13 s (bands at 30 k-points) to 24 s (bands at 44 k-points) on 16 vCPUs (AMD EPYC), summing to 86 s.", "r²SCAN+SOC single point with band energies, 5 runs (16 atoms, 40 k-points): from 32 s (bands at 14 k-points) to 96 s (bands at 98 k-points) on 16 vCPUs, summing to 6.2 min.", "r²SCAN+SOC single point with band energies, 9 runs (16 atoms, 40 k-points): from 1.7 min (bands at 160 k-points) to 11 min (bands at 161 k-points) on 16 vCPUs (Intel Xeon), summing to 52 min.", "BoltzTraP2, band interpolation and Boltzmann transport, 4 runs (16 atoms, 14 bands): from 17 s (971 irreducible k-points) to 49 s (1,756 irreducible k-points) on 4 vCPUs (Intel Xeon), summing to 2.5 min.", "Together these used 16 vCPU-hours."]}}